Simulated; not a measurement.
{"formula": "ZnCr2Se4", "space_group": "Fd-3m", "property": "Raman spectrum", "method": {"name": "harmonic modes at Γ, from force constants by displacements in r²SCAN", "program": "The DFT code, with our own scripts for the modes and their symmetries", "known_error": "In our tests on 11 magnets with a gap, ten of them with a U, half of 62 measured Raman lines were met within 1.2%, and nine in ten within 3.8%."}, "notes": ["Only a few kinds of bond are examined in naming a mode's motion, so it may also stretch others.", "Scattering by magnons is left out.", "The remaining notes are on the crystal's structure and ground state.", "r²SCAN can choose the wrong magnetic order, or give one to a crystal that really has none."], "caution": "The crystal's structure or ground state is in some doubt; see the notes after the results.", "structure": {"origin_choice": 2, "cell": {"a": 10.536}, "sites": [["Zn", "8a", 0.125, 0.125, 0.125], ["Cr", "16d", 0.5, 0.5, 0.5], ["Se", "32e", 0.2594, 0.2594, 0.2594]], "relaxed_in": "r²SCAN", "starting_structure": "a calculated one from the Materials Project"}, "values": {"lines_allowed_by_symmetry": 5, "strongest_line_cm-1": null, "strongest_line_percent_of_area": null, "strongest_line_efficiency_1e-9_per_cm_per_sr": null, "total_efficiency_1e-9_per_cm_per_sr": null, "lines": [{"frequency_cm-1": 109, "symmetry": "T2g", "kinetic_energy_and_motion": "Zn 62%, Se 38%"}, {"frequency_cm-1": 152, "symmetry": "Eg", "kinetic_energy_and_motion": "Se 100%"}, {"frequency_cm-1": 178, "symmetry": "T2g", "kinetic_energy_and_motion": "Se 92%"}, {"frequency_cm-1": 220, "symmetry": "T2g", "kinetic_energy_and_motion": "Se 70%, Zn 30%; stretches Zn–Se"}, {"frequency_cm-1": 229, "symmetry": "A1g", "kinetic_energy_and_motion": "Se 100%"}], "optical_modes_by_where_symmetry_allows_them": {"Raman": "A1g + Eg + 3T2g", "infrared": "4T1u", "neither Raman nor infrared": "2A2u + 2Eu + T1g + 2T2u"}}, "measured": ["The measured highest infrared-active phonon that isn't an LO mode is about 300 cm⁻¹, at 295 K, by infrared reflectivity, on a single crystal (Rudolf et al., arXiv:0807.2935, 2008).", "A measured frequency includes anharmonicity, which a harmonic one leaves out, and a mode that the measurement doesn't see can lie higher."], "ground_state": {"method": "r²SCAN", "program": "dft", "energy_above_hull_meV_per_atom": 0, "magnetic_order": "ferromagnetic"}, "notes_on_the_results": {"notes": ["The lines' areas aren't calculated. The DFT code gives a magnet's only in a GGA, and in PBEsol without a U this one has no gap, or almost none.", "A separate calculation of its harmonic spectrum, by frozen waves, found no imaginary mode at its own wavevectors.", "The remaining notes are on the crystal's structure and ground state.", "The gap depends on the magnetic order: on the k-points of the final runs in r²SCAN, an order with opposed spins at +9.0 meV per Cr has a gap about 0.4 eV wider than the given order's.", "Without a U, the gap in r²SCAN of a compound with moments on an open d shell can be several times too narrow."]}, "run_times": {"this_property": ["r²SCAN finite-difference Γ-point phonons with their ground state (14 atoms, 5×5×5 k-mesh, spin-polarised): 2.2 min on 16 vCPUs (AMD EPYC).", "PBEsol single point (14 atoms, 3×3×3 k-mesh, spin-polarised): 6 s on 4 vCPUs (AMD EPYC).", "Together these used 36 vCPU-minutes."]}}